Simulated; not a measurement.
{"formula": "Cd2Ru(CN)6", "space_group": "P-31m", "property": "spin–orbit splittings at the band edges", "method": {"name": "r²SCAN with spin–orbit coupling", "program": "dft", "known_error": "In our tests on 11 semiconductors with no atom heavier than tellurium, r²SCAN's split-off energies were typically 5% under the measured ones (in Carrier and Wei, arXiv:cond-mat/0403409), while its gaps are usually too narrow, and its spin splittings have had only one test against measurement (Sakano et al., arXiv:1205.3005)."}, "notes": ["The bands, and so the gap, were made self-consistent with spin–orbit coupling, with no atom moved.", "The crystal has an inversion, which with time reversal keeps every level twofold, so no band's spins are split.", "The remaining notes are on the crystal's structure and ground state.", "The gap in r²SCAN is typically 20 to 30% too narrow, by our tests."], "structure": {"cell": {"a": 6.355, "c": 6.623}, "sites": [["Cd", "2c", "1/3", "2/3", 0], ["Ru", "1b", 0, 0, 0.5], ["C", "6k", 0.2494, 0, 0.3155], ["N", "6k", 0.3846, 0, 0.1949]], "relaxed_in": "r²SCAN", "starting_structure": "a calculated one from the Open Quantum Materials Database"}, "values": {"r²SCAN_gap_without_the_coupling_eV": 3.17, "r²SCAN_gap_with_the_coupling_eV": 3.11, "valence_top_at": "Γ", "conduction_bottom_at": "Γ", "valence_spin_splitting_meV": 0, "valence_spin_splitting_coefficient_α_eV_Å": 0, "conduction_spin_splitting_meV": 0, "conduction_spin_splitting_coefficient_α_eV_Å": 0}, "ground_state": {"method": "r²SCAN", "program": "dft", "energy_above_hull_meV_per_atom": 133, "magnetic_order": "none"}, "notes_on_the_results": {"notes": ["Without the coupling, the valence edge at Γ has three levels within 230 meV. With it, the second pair of levels there lies 108 meV lower than the first, and the third 300 meV lower. The closest fit to one threefold level has a split-off energy of 137 meV, with the reverse of the coupling's sign in p orbitals. That doesn't count as a value, since unrelated levels can fit an energy so far under their spread by chance.", "Without the coupling, the conduction edge isn't a threefold level that lies clear of the other bands, so it gets no split-off energy."]}, "run_times": {"this_property": ["r²SCAN+SOC single point with band energies (15 atoms, 4×4×4 k-mesh, with a search for the band edges over many further k-points): 9 s on 16 vCPUs (AMD EPYC)."]}}